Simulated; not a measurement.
{"property": "capture of carriers at a defect's level", "host": "α-Al₂O₃", "formula": "Al2O3", "space_group": "R-3c", "defect": "Ga on a site of Al next to Mg on a site of Al", "symbol": "Ga_Al–Mg_Al", "level": "(+2/+1)", "method": "Every value is calculated by DFT, and not measured, in our plane-wave PAW DFT code. Each is under its method's name: the screened hybrid HSE06; DD-r²SCAN, which is r²SCAN with a share of 1/ε∞ = 0.322 of unscreened exact exchange; the middle-range hybrid HISS; or plain r²SCAN, whose gap is too narrow. The cell has 190 sites, on r²SCAN's lattice, with one mean-value k-point and smooth cutoffs centred on 510 eV (HSE06 and HISS) and 540 eV (DD-r²SCAN and r²SCAN). Each charge's start came from a search of many sites, shapes and spins in r²SCAN and HSE06, on an earlier build. HSE06 relaxed those starts. To find two states that a downhill path joins, one charge's structure is then given the other charge and relaxed. Each method relaxed both states at those spins, and followed each along the line through the minima, with closed shells kept unpolarised. Lower electronic states were searched for at both minima's structures, and not at the other points. The points take a looser SCF tolerance than the default, which moved a test's energy by under 0.2 meV. Where the carrier leaves its orbital on the defect, the difference of the two curves is extended as a straight line. Levels have Kumagai and Oba's correction (Phys. Rev. B 89, 195205), and count from that method's own band edges. The ions beyond the cell are added, as a second vibration that a point charge displaces, to the relaxation energies, Huang–Rhys factors, light, barriers and cross-sections. Cross-sections follow Alkauskas, Yan and Van de Walle (Phys. Rev. B 90, 075202), on each method's anharmonic curves. All take HSE06's electron–phonon coupling with the bands within 26 meV of the edge, uncorrected for the cell's charge, and a point charge's Sommerfeld factor at HSE06's harmonic mean mass. That analysis is by our own code. There is no spin–orbit coupling, dispersion term, vibrational entropy or narrowing of the gap by vibrations.", "lab_check": {"result": "This kind missed most of the marks that were set before it was compared with measurements. Only its levels passed. The figures are HSE06's, mostly for Si, Ge and GaN, and no gate oxide or silicon nitride was checked.", "levels": "Passed in HSE06 and DD-r²SCAN, and missed in the other two. 55 of 57 were found, and missed by 0.13 eV on average (10% of the gap), and by up to 0.67. DD-r²SCAN's missed by 0.13, HISS's by 0.18 and r²SCAN's by 0.28. Differences within a host missed by 0.14 eV, which is 90% of their mean size, though those over 0.2 eV had the right sign in 93% of pairs. The only three in oxides (Ga₂O₃ and ZnO) were all about 0.4 eV too shallow (34 to 71% of their depth). HSE06's gaps of GaN and AlN are 8% too narrow, and the other hybrids' 5 to 16% too wide. Oxides' gaps may be further off.", "relaxation_energies": "Missed. 20 were too large by 0.17 eV on average (53% of the measured mean), as an offset and not a factor, and the other hybrids' were larger still. In GaN about 0.07 eV of that comes from how the measured ones are defined. Changes within a host were good to 28%, and those over 0.1 eV had the right sign in 96% of pairs. Ten phonon energies were 37% too low, largely as they leave out the ions beyond the cell.", "light": "Missed. All 16 energies were too low, by 0.45 eV on average (17%; DD-r²SCAN's missed by 12% and HISS's by 11%) and by up to 1.3 in ZnO, though changes over 0.2 eV within a host all had the right sign. Ten widths in GaN were within 11% on average, but their order was unreliable.", "cross_sections": "Missed badly. 30 of 44 got a value. The 16 that release under three times their relaxation energy were off by a median factor of 10, and by up to 10⁵. The other 14 were off by a median factor of about 6,000, and by up to 10¹⁰ or more, nearly all too low, as were all 7 at attractive centres.", "barriers": "Missed. The cross-sections' own had a value for only 11, which missed by 0.02 eV on average, or as much as their size. Of the 16 classical barriers on the curves, 8 were under 0.1 eV, and the rest were 0.12 to 2.3 eV. So a high barrier or a small cross-section here doesn't show that the real capture is slow."}, "known_error": "A random sample, of 69 levels of 25 defects, was repeated in HSE06 in a cell about twice as large, at one k-point. In gaps over 2 eV the levels moved by 0.3% of the gap on average, the relaxation energies by 1.5% of their mean and the barriers by 5% of theirs. In narrower gaps those were 1.3%, 7% and 27%, the last mostly in a few cases. Cross-sections typically moved under twofold, but at worst by over 10⁵ (in Ge). By the later, fuller set of those repeats, about one in nine distances between the minima, and one in seven Huang–Rhys factors, moved by 10% or more. Searching 26 crossings in all coordinates changed their barriers by about 20% of their mean, and lowered 5 by over 0.1 eV. In a small cell, VASP's HSE06 repeated 172 sums of the two relaxation energies to 0.3% of their mean in the wider gaps, and to 0.5% in the narrower. In one more it ended in another electronic state, and was 55% higher. A barrier that rests on an extended curve is rough. Searching 61 defects again, with three times the random moves, found a lower state at 7 of their 183 stable charges (4%).", "definitions": "Q is the mass-weighted distance along the straight line from the higher charge's minimum (x = 0) to the lower's (x = 1). A charge's relaxation energy is its energy at the other's structure above its own minimum. Its phonon energy is from the cell's curvature along Q about that minimum, and its Huang–Rhys factor counts the phonons in its relaxation. A barrier on the curves is the least classical energy at which the two states meet, with the carrier at its band's edge. Tunnelling or a crossing off the line can make a real activation energy far lower, and a repulsive centre's field adds to it. Marcus's is (released − λ)²/4λ, for the mean relaxation energy λ, where the two are within twofold. A capture is inverted if it releases more than the final charge's relaxation energy. Light's energies are vertical ones, between the level and that band's edge. They're given where they lie in the gap and both charges keep the carrier on the defect, and don't show that it glows. A width is at half height, for a Gaussian. It takes one vibration along the line for all those in the cell, and so is narrower than they would give wherever soft and stiff ones both take part. A cross-section is for direct capture by many phonons alone, into one final structure, and is the coefficient over √(3kT/m), with the density-of-states mass. It leaves out capture through excited or hydrogen-like states, other vibrations, Auger capture and light, so a real one can be far larger. The carrier is taken to be in its band, though many oxides trap holes by themselves. A host's atom between the sites, with an empty site beside it, has sometimes just swung aside by about 1 Å, with its bonds whole. A small v is a vacancy.", "notes_with_values_in_HSE06_unless_they_name_another_method": ["Some of these results are doubtful; see the notes after them."], "band_gap_eV": {"HSE06": 8.11, "DD-r²SCAN": 10.15, "HISS": 9.45, "r²SCAN": 7.15}, "level_above_valence_band_eV": {"HSE06": 0.05, "DD-r²SCAN": 1.1, "HISS": 0.57}, "distance_between_the_minima_u½Å": {"HSE06": 1.93, "DD-r²SCAN": 2.09, "HISS": 2.09}, "longest_move_of_an_atom_Å": {"HSE06": 0.21, "DD-r²SCAN": 0.19, "HISS": 0.19}, "part_of_each_relaxation_energy_from_ions_beyond_the_cell_eV": 0.39, "states": [{"charge": 2, "net_spin_μB": 3, "structure_in_HSE06": "One Ga lies on a 6-fold site of Al, with 6 O at 1.84 to 2.40 Å. One Mg lies on a 6-fold site of Al, with 6 O at 1.94 to 2.36 Å. Those two atoms are 3.43 Å apart.", "relaxation_is_a_rough_one_from_an_extended_curve_in": "HSE06, DD-r²SCAN and HISS", "relaxation_energy_eV": {"HSE06": 1.21, "DD-r²SCAN": 1.56, "HISS": 1.53}, "phonon_energy_meV": {"HSE06": 44, "DD-r²SCAN": 49, "HISS": 49}, "Huang_Rhys_factor": {"HSE06": 22.0, "DD-r²SCAN": 28.0, "HISS": 27.0}}, {"charge": 1, "net_spin_μB": 2, "structure_in_HSE06": "One Ga lies on a 6-fold site of Al, with 6 O at 1.90 to 2.06 Å. One Mg lies on a 6-fold site of Al, with 6 O at 1.94 to 2.34 Å. Those two atoms are 3.46 Å apart.", "relaxation_energy_eV": {"HSE06": 1.34, "DD-r²SCAN": 1.77, "HISS": 1.77}, "phonon_energy_meV": {"HSE06": 54, "DD-r²SCAN": 54, "HISS": 54}, "Huang_Rhys_factor": {"HSE06": 21.0, "DD-r²SCAN": 29.0, "HISS": 29.0}}], "electron_capture": {"reaction": "Ga_Al–Mg_Al(+2) + e⁻ → Ga_Al–Mg_Al(+1)", "centre": "attractive", "energy_released_eV": {"HSE06": 8.06, "DD-r²SCAN": 9.05, "HISS": 8.87}, "barrier_rests_on_an_extended_curve_in": "HSE06, DD-r²SCAN and HISS", "barrier_on_the_curves_eV": {"HSE06": "over 2.5", "DD-r²SCAN": "over 2.5", "HISS": "over 2.5"}, "Marcus's_barrier_eV": {"HSE06": "over 2.5", "DD-r²SCAN": "over 2.5", "HISS": "over 2.5"}, "emitted_light_eV": {"HSE06": 6.72, "DD-r²SCAN": 7.28, "HISS": 7.11}, "its_width_at_0_K_eV": {"DD-r²SCAN": 0.78, "HISS": 0.78}, "doubts_on_the_cross_section": "In HSE06 the capture releases over three times its relaxation energy, where one vibration gives far too little, and other routes usually take over. The coupling was taken at a minimum beyond the stretch over which the curves follow one orbital, so it may be another orbital's. An attractive centre often captures much faster through its hydrogen-like states.", "direct_multiphonon_cross_section_at_300_K_cm²": {"HSE06": "under 1e-24", "DD-r²SCAN": "under 1e-24", "HISS": "under 1e-24"}, "in_HSE06": {"coupling_eV_per_u½Å": 0.048, "coupling_taken_at": "Ga_Al–Mg_Al(+2)", "Sommerfeld_factor_at_300_K": 20.0}}, "hole_capture": {"reaction": "Ga_Al–Mg_Al(+1) + h⁺ → Ga_Al–Mg_Al(+2)", "centre": "repulsive", "energy_released_eV": {"HSE06": 0.05, "DD-r²SCAN": 1.1, "HISS": 0.57}, "barrier_rests_on_an_extended_curve_in": "HSE06 and DD-r²SCAN", "barrier_on_the_curves_eV": {"DD-r²SCAN": 0.04}, "Marcus's_barrier_eV": {"HSE06": 0.29, "DD-r²SCAN": 0.05, "HISS": 0.18}, "absorbed_light_that_frees_the_carrier_eV": {"HSE06": 1.39, "DD-r²SCAN": 2.87, "HISS": 2.34}, "doubts_on_the_cross_section": "The coupling was taken at a minimum beyond the stretch over which the curves follow one orbital, so it may be another orbital's.", "direct_multiphonon_cross_section_at_300_K_cm²": {"HSE06": 1.9e-22, "DD-r²SCAN": 3.4e-18, "HISS": 3.6e-20}, "its_range_among_the_hybrids_in_decades": 4.3, "in_HSE06": {"coupling_eV_per_u½Å": 0.028, "coupling_taken_at": "Ga_Al–Mg_Al(+2)", "Sommerfeld_factor_at_300_K": 0.0013, "coefficient_at_300_K_cm³_per_s": 1.5e-15, "cross_section_cm²": {"150 K": "under 1e-24", "450 K": 6.5e-21}, "its_activation_energy_near_300_K_eV": 0.25}}, "agreement_between_methods": {"the_level_lies": {"in the gap's lower half": "HSE06, DD-r²SCAN and HISS"}, "the_lower_barrier_on_the_curves_is": {"the hole's": "HSE06, DD-r²SCAN and HISS"}, "the_electron's_capture_is": {"inverted": "HSE06, DD-r²SCAN and HISS"}, "the_hole's_capture_is": {"not inverted": "HSE06, DD-r²SCAN and HISS"}, "range_of_λ_among_the_hybrids_as_percent_of_its_mean": 26}, "atoms_in_HSE06": {"orbital_that_takes_the_carrier": "By Löwdin's projections at x = 0.5 and one k-point, which can make like atoms differ, it has 49% on O11 (mostly p), 13% on O15 (mostly p) and 8% on O6 (mostly p), and 7% on the half of the atoms that is furthest from the defect.", "bonds_and_near_distances_that_change_most_Å_from_+2_to_+1": ["O11–Ga1 2.399 → 2.055", "O11–O15 2.44 → 2.69", "Al2–O16 1.870 → 1.972", "Al1–O11 1.932 → 1.841", "Al1–O13 1.898 → 1.977", "O1–Ga1 1.840 → 1.914", "Al3–O15 2.016 → 1.945"], "columns": "atom | place at x = 0, in Å from the defect's middle | move to x = 1, in Å | moments at x = 0 and 1, in μB | Bader charges likewise", "nearest_atoms": ["Ga1 | 0.02 -1.33 -1.08 | 0.07 -0.08 0.09 | 0.01 0.00 | 2.02 2.04", "Mg1 | -0.02 1.33 1.08 | -0.01 0.03 0.01 | 0.02 0.01 | 1.75 1.74", "O1 | -0.91 0.08 -1.80 | 0.03 -0.05 0.02 | 0.01 0.01 | -1.60 -1.62", "O2 | -0.66 -2.95 -1.76 | -0.02 -0.01 -0.03 | 0.01 0.00 | -1.59 -1.61", "O3 | 1.77 -1.34 -1.78 | 0.02 0.03 -0.03 | 0.01 0.00 | -1.59 -1.62", "O4 | 1.07 2.77 0.35 | 0.00 0.02 0.00 | 0.01 0.01 | -1.70 -1.71", "O5 | -1.82 1.51 0.33 | -0.01 0.01 0.00 | 0.07 0.08 | -1.67 -1.66", "O6 | 0.88 -0.31 0.40 | 0.01 0.10 0.03 | 0.07 0.04 | -1.58 -1.61", "O7 | -1.38 -1.39 0.40 | -0.03 0.02 0.02 | 0.01 0.00 | -1.64 -1.65", "O8 | -0.66 2.59 2.60 | -0.01 0.01 0.00 | 0.00 0.00 | -1.71 -1.72", "O9 | -0.62 0.06 2.61 | -0.01 -0.01 0.00 | 0.02 0.02 | -1.70 -1.70", "O10 | 1.70 1.36 2.69 | -0.01 -0.01 -0.02 | 0.67 0.68 | -1.12 -1.11", "O11 | 0.86 -2.87 0.57 | -0.05 0.14 -0.15 | 0.64 0.00 | -1.12 -1.65", "Al1 | 0.05 -4.26 -0.51 | 0.03 0.08 0.05 | 0.01 0.00 | 2.59 2.59", "Al2 | 2.59 -2.81 1.28 | -0.12 0.01 -0.05 | 0.01 0.00 | 2.59 2.59", "O12 | -3.94 2.75 0.57 | 0.00 0.00 0.01 | 0.62 0.61 | -1.16 -1.17", "O13 | -0.66 -5.45 -1.80 | 0.01 0.00 0.01 | 0.00 0.00 | -1.72 -1.72", "O14 | 3.17 1.23 4.68 | 0.00 -0.01 0.01 | 0.14 0.11 | -1.61 -1.64", "O15 | 1.71 -4.06 2.52 | 0.02 -0.01 0.04 | 0.15 0.00 | -1.60 -1.72", "O16 | 3.94 -2.80 2.57 | -0.02 -0.01 -0.01 | 0.00 0.00 | -1.73 -1.72", "Al3 | 2.46 -2.81 3.91 | 0.00 -0.03 -0.04 | 0.00 0.00 | 2.59 2.59"]}, "curves_in_HSE06": {"columns": "x | Q in u½Å | the cell's energy in eV above its own minimum, of Ga_Al–Mg_Al(+2) | of Ga_Al–Mg_Al(+1). Brackets mark a point that the curve leaves out, as one charge's electrons are changing their state there or before it, and a dash one that wasn't obtained.", "points": ["-1.63 | -3.15 | 2.604 | –", "-1.21 | -2.34 | 1.407 | –", "-0.81 | -1.56 | 0.610 | –", "-0.42 | -0.80 | 0.158 | (1.217)", "0.00 | 0.00 | 0.000 | (0.944)", "0.25 | 0.48 | 0.052 | 0.626", "0.50 | 0.96 | 0.193 | 0.295", "0.75 | 1.45 | (0.376) | 0.077", "1.00 | 1.93 | (0.460) | 0.000", "1.34 | 2.59 | (0.615) | 0.159", "1.65 | 3.19 | (1.068) | 0.629", "1.95 | 3.76 | (1.858) | 1.440", "2.23 | 4.30 | (3.051) | 2.656"]}, "host_crystal": {"primitive_cell_Å": ["-4.7596 0.0000 0.0000", "2.3798 -4.1219 0.0000", "-2.3798 1.3740 4.3321"], "supercell_matrix": [[-2, -3, -1], [0, 2, -1], [3, 0, -1]], "nearest_image_Å": 12.7, "means_over_directions_in_r²SCAN": {"optical_permittivity": 3.1, "static_permittivity": 10.1, "mean_longitudinal_optical_phonon_meV": 108}, "masses_of_one_band_and_valley_in_HSE06": {"electron": {"density_of_states": 0.38, "harmonic_mean": 0.38}, "hole": {"density_of_states": 2.1, "harmonic_mean": 0.9}}}, "notes_on_the_results": {"notes_with_values_in_HSE06_unless_they_name_another_method": ["This Ga_Al–Mg_Al(+2) lies 0.15 eV above the lowest that was found at that charge, and so is metastable. The level between the two charges' lowest states is at 0.14 eV from the valence band's edge.", "This Ga_Al–Mg_Al(+1) lies 0.06 eV above the lowest that was found at that charge, and so is metastable. The level between the two charges' lowest states is at 0.14 eV from the valence band's edge.", "In HSE06 the carrier changes its orbital on the defect between the minima. The curves keep to one orbital, so barriers beyond that change are less sure.", "In r²SCAN a carrier spread over the cell on relaxing, so there are no values."]}, "run_times": ["HSE06 relaxation and search for lower electronic states in our DFT code, 4 runs (190 atoms): 24 to 39 s each on one H100.", "HSE06 in our DFT code: both charges' relaxations, the points of both curves, and the searches for lower electronic states (190 atoms): 214 s on one H100.", "HSE06 relaxation of the perfect supercell, and band edges in the primitive cell, in our DFT code (190 atoms): 22 s on one H200.", "HSE06 electron–phonon couplings with the band edges in our DFT code (190 atoms): 88 s on one H100.", "DD-r²SCAN in our DFT code: both charges' relaxations, the points of both curves, and the searches for lower electronic states (190 atoms): 294 s on one H100.", "DD-r²SCAN relaxation of the perfect supercell, and band edges in the primitive cell, in our DFT code (190 atoms): 14 s on one H200.", "HISS in our DFT code: both charges' relaxations, the points of both curves, and the searches for lower electronic states (190 atoms): 272 s on one H100.", "HISS relaxation of the perfect supercell, and band edges in the primitive cell, in our DFT code (190 atoms): 28 s on one H200.", "r²SCAN in our DFT code: both charges' relaxations, the points of both curves, and the searches for lower electronic states (190 atoms): 936 s on 32 vCPUs (Intel Xeon 6975P-C).", "r²SCAN relaxation of the perfect supercell, and band edges in the primitive cell, in our DFT code (190 atoms): 12 s on 32 vCPUs (AMD EPYC)."]}